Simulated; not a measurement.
{"formula": "LiEuAs", "space_group": "Pnma", "property": "magnetic ordering temperature, exchange couplings and magnons", "method": {"name": "r²SCAN+U (U = 5.4 eV on Eu) linear response, with a classical Monte Carlo", "program": "The DFT code and UppASD 6.0.2"}, "notes": ["These values belong to the calculated collinear order, which may well not be the real one, and another order would have others.", "The spins are turned slightly, with all the electrons free to relax, and the energy is mapped on E = −Σ J e·e over pairs of unit vectors, so a positive J favours parallel spins.", "The model leaves out anisotropy, which can hold a collinear order against a small gain.", "The Curie–Weiss temperature is much rougher than an ordering temperature, and can have the wrong sign where couplings compete.", "A coupling's neighbours are the number of such pairs that an atom of its first site has, on average.", "The remaining notes are on the crystal's structure and ground state.", "r²SCAN can make the volume of a compound of divalent Eu 5% too small.", "r²SCAN can choose the wrong magnetic order in a metal."], "caution": "Some of these results are doubtful; see the notes after them.", "structure": {"cell": {"a": 7.44, "b": 4.443, "c": 7.951}, "sites": [["Li", "4c", 0.1569, 0.25, 0.072], ["Eu", "4c", 0.0095, 0.25, 0.7042], ["As", "4c", 0.2736, 0.25, 0.4039]], "relaxed_in": "r²SCAN", "starting_structure": "a calculated one from the Materials Project"}, "values": {"curie_temperature_K": null, "mean_field_temperature_K": null, "curie_weiss_temperature_K": 15, "model_keeps_the_order": false, "magnon_bandwidth_meV": null, "mean_spins_with_what_they_induce_μB": {"Eu": 7.0}, "chief_couplings": [{"pair": "Eu–Eu", "distance_Å": 3.79, "neighbours": 2, "J_meV": 2.25}, {"pair": "Eu–Eu", "distance_Å": 3.94, "neighbours": 2, "J_meV": 1.76}, {"pair": "Eu–Eu", "distance_Å": 4.44, "neighbours": 2, "J_meV": 0.5}, {"pair": "Eu–Eu", "distance_Å": 5.79, "neighbours": 4, "J_meV": -0.76}, {"pair": "Eu–Eu", "distance_Å": 5.84, "neighbours": 4, "J_meV": -0.49}, {"pair": "Eu–Eu", "distance_Å": 5.97, "neighbours": 4, "J_meV": 0.07}, {"pair": "Eu–Eu", "distance_Å": 10.6, "neighbours": 2, "J_meV": -0.18}]}, "ground_state": {"method": "r²SCAN", "program": "dft", "energy_above_hull_meV_per_atom": 0, "magnetic_order": "ferromagnetic"}, "notes_on_the_results": {"notes": ["Europium's couplings are weak, so they can be sensitive to the PAW data, to the U, and to the orbitals on which that acts, which here are orthogonalised pseudo-atomic ones.", "In this calculation it is an insulator, with a gap of 0.47 eV. That is judged on a k-mesh, between whose points so narrow a gap may close.", "All of one atom's couplings add up to: Eu +3.98 meV. The model fades them out between 7 and 14 Å, and each sum is of the faded ones, though the chief couplings are given whole.", "Cooled in UppASD, the model ends in a spiral with a period of about 11 Å, 1.0 meV per spin below this order. That gain is 33.8% of the cooled state's energy. In that state the Eu–Eu pairs at 3.94 Å that are parallel in this order have a mean cosine of +0.26, and the Eu–Eu pairs at 5.84 Å that are parallel in this order have a mean cosine of −0.87.", "In a classical Monte Carlo (UppASD) the cooled state orders at 8.4 K, against 23 K in mean field. Since that state isn't the collinear order that was calculated, neither of its temperatures is given as a value. Couplings from small turns may not hold so far from the calculated order, so they suggest only that turning some spins would lower it.", "The response is on a k-mesh of 108 points, with a smearing of 0.05 eV.", "The remaining notes are on the crystal's structure and ground state.", "r²SCAN puts europium's filled 4f states too high, which often closes a gap, and then makes its magnetic order unreliable. In that functional the crystal's electrons nearly fill whole bands, so the real one may well be a semiconductor."]}, "run_times": {"this_property": ["r²SCAN+U single point (12 atoms, 60 k-points, spin-polarised, light settings): 17 s on 4 vCPUs (AMD EPYC).", "r²SCAN+U single point with exchange couplings (12 atoms, 108 k-points, spin-polarised): 3.7 min on 16 vCPUs (Intel Xeon).", "UppASD, classical Heisenberg Monte Carlo temperature scan with the model's ground state (4 spins and 340 couplings per cell, supercells of some thousands of spins): 3.9 min on 2 vCPUs (AMD EPYC).", "Together these used 68 vCPU-minutes."]}}